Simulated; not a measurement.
{"formula": "V2FeAl", "space_group": "I4/mmm", "property": "magnetic ordering temperature, exchange couplings and magnons", "method": {"name": "r²SCAN linear response, with a classical Monte Carlo", "program": "The DFT code and UppASD 6.0.2"}, "notes": ["The spins are turned slightly, with all the electrons free to relax, and the energy is mapped on E = −Σ J e·e over pairs of unit vectors, so a positive J favours parallel spins.", "The model leaves out anisotropy, which can hold a collinear order against a small gain.", "The Curie–Weiss temperature is much rougher than an ordering temperature, and can have the wrong sign where couplings compete.", "A coupling's neighbours are the number of such pairs that an atom of its first site has, on average.", "An element's sites are numbered as they come in the structure.", "The remaining notes are on the crystal's structure and ground state.", "r²SCAN puts the magnetic metals Cr, Fe and Co too low in energy beside many of their compounds, so one that has been made can seem unstable, most of all where that element is among its competing phases.", "r²SCAN can give a metal moments that are too large, or that the real one lacks, and can choose the wrong order."], "caution": "Some of these results are doubtful; see the notes after them.", "structure": {"cell": {"a": 4.194, "c": 12.006}, "sites": [["V", "4c", 0, 0.5, 0], ["V", "4e", 0, 0, 0.1302], ["Fe", "4d", 0, 0.5, 0.25], ["Al", "4e", 0, 0, 0.368]], "relaxed_in": "r²SCAN", "starting_structure": "a calculated one from the Alexandria database"}, "values": {"curie_temperature_K": null, "mean_field_temperature_K": 980, "curie_weiss_temperature_K": -19, "model_keeps_the_order": false, "magnon_bandwidth_meV": null, "mean_spins_with_what_they_induce_μB": {"V1": 1.3, "V2": 0.91, "Fe": 2.29}, "chief_couplings": [{"pair": "V2–Fe", "distance_Å": 2.54, "neighbours": 4, "spins": "opposed", "J_meV": -34.2}, {"pair": "V1–V2", "distance_Å": 2.62, "neighbours": 4, "spins": "opposed", "J_meV": -36.1}, {"pair": "V1–V1", "distance_Å": 2.97, "neighbours": 4, "spins": "parallel", "J_meV": -32.1}, {"pair": "V1–V1", "distance_Å": 4.19, "neighbours": 2, "spins": "parallel", "J_meV": 20.0}, {"pair": "V1–V1", "distance_Å": 4.19, "neighbours": 2, "spins": "parallel", "J_meV": 7.7}, {"pair": "Fe–Fe", "distance_Å": 2.97, "neighbours": 4, "spins": "parallel", "J_meV": 56.9}, {"pair": "Fe–Fe", "distance_Å": 4.19, "neighbours": 4, "spins": "parallel", "J_meV": -34.1}, {"pair": "V1–Fe", "distance_Å": 3.0, "neighbours": 2, "spins": "parallel", "J_meV": -5.6}, {"pair": "V1–Fe", "distance_Å": 5.16, "neighbours": 4, "spins": "parallel", "J_meV": 10.1}, {"pair": "V1–Fe", "distance_Å": 5.16, "neighbours": 4, "spins": "parallel", "J_meV": 4.7}, {"pair": "V2–V2", "distance_Å": 3.13, "neighbours": 1, "spins": "parallel", "J_meV": -14.7}]}, "ground_state": {"method": "r²SCAN", "program": "dft", "energy_above_hull_meV_per_atom": 59, "magnetic_order": "ferrimagnetic"}, "notes_on_the_results": {"notes": ["In this calculation it is a metal.", "All of one atom's couplings add up to: V1 +164, V2 +243, Fe +316 meV. In such a sum each counts as positive where it favours this order. The model fades them out between 12 and 24 Å, and each sum is of the faded ones, though the chief couplings are given whole. Couplings that aren't listed change these sums markedly. In the model, parallel spins lie 184 meV per spin above this order, with the structure held.", "Cooled in UppASD, the model ends in a spiral or canted state, 0.41 meV per spin below this order. That gain is 0.3% of the cooled state's energy. In that state the V1–V2 pairs at 2.62 Å that are opposed in this order have a mean cosine of −0.90, and the V1–V1 pairs at 2.97 Å that are parallel in this order have a mean cosine of +0.61.", "In a classical Monte Carlo (UppASD) the cooled state orders at 663 K, against 980 K in mean field. Since that state isn't the collinear order that was calculated, only the mean-field figure, which is nearly the same for both, is given as a value. Pairs with the small moments of V2 carry 43% of the couplings. Such moments change their size as they turn, which the model leaves out, so the temperatures are rough. In a ferrimagnet the Curie–Weiss temperature describes only the susceptibility far above the transition, and says little about the transition itself.", "The response is on a k-mesh of 864 points, with a smearing of 0.1 eV.", "A metal's distant couplings converge slowly. In our test on 142 metals of up to 16 atoms, by the force theorem, a k-mesh 1.5 times as fine, with the couplings faded out by 36 Å, changed the mean-field temperature by a median 1%. It changed those stiffnesses and magnon speeds that we would give as values by a median 3%, and one in ten by over 14%, and it reversed the order's stability against small turns in 9 of the metals."]}, "run_times": {"this_property": ["r²SCAN single point (8 atoms, 147 k-points, spin-polarised, light settings): 6 s on 4 vCPUs (AMD EPYC).", "r²SCAN single point with exchange couplings (8 atoms, 864 k-points, spin-polarised): 15 min on 8 vCPUs (Intel Xeon).", "UppASD, classical Heisenberg Monte Carlo temperature scan with the model's ground state (6 spins and 9,846 couplings per cell, supercells of some thousands of spins): 16 min on 4 vCPUs (AMD EPYC).", "Together these used 3.0 vCPU-hours."]}}